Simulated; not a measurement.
{"formula": "Hf2MnGa3", "space_group": "P6_3/mmc", "property": "altermagnetism and spin splitting", "method": {"name": "r²SCAN", "program": "dft", "known_error": "Its classing of a given order agreed with a second analysis for all 137 antiferromagnets in our tests, so it is as sure as the calculated order and structure."}, "notes": ["The values leave out spin–orbit coupling.", "The remaining notes are on the crystal's structure and ground state.", "r²SCAN can give a metal moments that are too large, or that the real one lacks, and can choose the wrong order."], "caution": "The crystal's structure or ground state is in some doubt; see the notes after the results.", "structure": {"cell": {"a": 5.227, "c": 8.356}, "sites": [["Hf", "4f", "1/3", "2/3", 0.0595], ["Mn", "2a", 0, 0, 0], ["Ga", "6h", 0.8302, 0.6604, 0.25]], "relaxed_in": "r²SCAN", "starting_structure": "a calculated one from the Alexandria database"}, "values": {"is_altermagnet": false, "largest_spin_moment_within_a_sphere_μB": 3.36, "best_other_order_less_best_altermagnet_meV_per_magnetic_atom": -80}, "ground_state": {"method": "r²SCAN", "program": "dft", "energy_above_hull_meV_per_atom": 20, "magnetic_order": "antiferromagnetic"}, "notes_on_the_results": {"notes": ["In the calculated order, spins are opposed in all of the Mn–Mn pairs at 4.18 Å and in 2/3 at 5.23 Å. The real crystal's pattern can be another.", "It isn't an altermagnet, since a translation takes one spin's atoms to the other's, which makes the two spins' bands the same at every k-point. Of the orders that were searched, the best altermagnet lies 80 meV per Mn higher. That compares the best order of each sort on the structure and k-points of the search's rougher runs, and so leaves out what each gains by relaxing.", "The remaining notes are on the crystal's structure and ground state.", "A non-collinear magnetic order, of which none was calculated, is likely to be lower.", "In its magnetic order, a distortion shifts atoms by up to 0.02 Å, which is averaged out in the structure that is given."]}}